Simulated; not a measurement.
{"title": "Infrared bands of the groups that end GaN(10-10), with one F on each top Ga and one H on each top N", "sort": "a face's ending", "surface": "GaN(10-10), with one F on each top Ga and one H on each top N", "series": [{"series": "faces that are ended with F", "what_changes": "the surface", "here": "GaN(10-10), with one F on each top Ga and one H on each top N"}], "method": {"structures": "The slab was cut from the bulk crystal, with 4 bilayers and the same ending on its back. That and the lowest 2 bilayers are held. The best arrangements from annealing with the learned potential PET-MAD-S were at most 0.01 eV lower in DFT. r²SCAN+rVV10 in our DFT code relaxed the slab. The periodic cell is 10.85 by 10.35 Å at 118°, with about 10 Å of vacuum along z. For this record each method relaxed all but the 60 held atoms again, in that same cell, by our quasi-Newton optimiser on VASP's forces, to 0.015 eV/Å unless a doubt says otherwise.", "dft": "Plane-wave PAW DFT in VASP 6.6.1, with a cutoff of 520 eV, the Γ point alone, Gaussian smearing of 0.01 eV, a dipole correction, and no spin unless a note says so. A value is r²SCAN+rVV10's unless it names another method.", "vibrations": "Each method's force constants are from central differences of its forces, at ±0.03 Å, or ±0.015 Å for an H on C, N, O, F or another H. Only the atoms whose positions are listed move: the top's ending groups, and usually the atoms that hold them. The others are held in place, and atoms that a translation of the slab relates share their constants.", "bands": "A band gathers nearby modes with one assignment, and gives their summed intensity and their mean wavenumber, weighted by the intensities of r²SCAN+rVV10's modes. Another method's modes, and those with every moving H replaced by D, are matched by overlap, and left out where that is poor. Modes under 300 cm⁻¹ aren't given, nor the slab's own, nor most that are dark because like groups move out of phase. A band's coupling is the kinetic energy that the held neighbours would have as free masses, as a share of its own. It's stated from 4%, where the band is less sure, and the band is left out from 8%, or from 30% for a ligand's own motion. Some that are given still lie among the slab's own phonons, and would mix with them.", "assignments": "Our code makes the assignments, by each bond's share of the potential energy and the bends' kinetic energies. Shares are rough for bends, and for bonds in a ring or a bridge, so a name with a share under half is unsure too. “On” lists a group's bonded neighbours, and a dash says nothing of a bond's order. Symmetric and antisymmetric compare a bridge's bonds to like atoms, and otherwise the like bonds of the atom that is named first. A group is called hydrogen-bonded if its H points towards a C, N, O or F within 2.2 Å, and weakly so within 2.6 Å. Those limits are 2.3 and 2.9 Å for a heavier chalcogen or halogen, and 1.8 and 2.05 Å for a hydride. A force constant is the Cartesian one between the bond's two atoms, along the bond, and not a valence one.", "intensities": "An intensity is the usual double-harmonic one, per mole of cells, for only the named directions of the field. The normal one is from the slope of the whole cell's dipole, so it includes the slab's screening, and is that for a field in the vacuum. That slope is found from the forces in fields of ±0.1 V/Å. The in-plane one sums both directions, from PBEsol's Born charges by perturbation theory, with no dipole correction. These are rough on so few k-points, and what their sum misses zero by is taken off the slab's own heavy atoms.", "anharmonicity": "“With anharmonicity” is an estimate for stretches of H, which takes each bond as a Morse oscillator whose exponent is from DFT's forces at ±0.06 Å, with one exponent for all of a carbon's H. It's rough for hydrogen-bonded groups."}, "known_errors": ["Against 31 measured bands of groups on semiconductors, r²SCAN+rVV10's wavenumbers (with anharmonicity for stretches of H, and otherwise harmonic) are a median 0.6% off, or 12 cm⁻¹, with 12 too high. 30 are within 6%, and the worst is 7% off. Of 23 differences of 20 cm⁻¹ or more between like bands, 23 have the right sign, and their median error is 30%. That passed our marks, which were a median of 2.5%, nine in ten within 6%, four signs in five, and differences to 50%.", "Intensities weren't checked on surfaces. In 21 measured bands of 8 small gases, r²SCAN+rVV10's are a median 18% off, and lie between 0.7 and 1.6 times the measured ones, which are themselves unsure by 10 to 20%.", "On 10 structures, letting one more shell of atoms move moved the bands above 1200 cm⁻¹ by a median of under 0.1% (at most 0.9%), and moved or split the lower ones by a median 0.7% (at most 7.4%). The former's intensities of over 10 km/mol changed by a median of under 1% (at most 87%).", "On 10 structures, a cutoff of 800 eV with finer grids (or on a metal a finer k-mesh and semicore shells) moved the bands above 1200 cm⁻¹ by a median 0.4% (at most 0.9%), and moved or split the lower ones by a median 0.2% (at most 2.1%). The former's intensities of over 10 km/mol changed by a median 3% (at most 25%).", "Wavenumbers are unscaled, and are for this one structure at rest, with its periodic images moving in phase. Overtones, Fermi resonances, line widths, temperature, other conformers and sites, and coupling to groups that are held are all left out."], "on_this_surface": {"moving_atoms": "Ga₆N₆H₆F₆", "modes_given": "35 of 72", "bands": [{"assignment": "N–H stretch of hydrogen-bonded NH on three Ga", "at": "N91 N92 N93 N94 N95 N96", "modes": 6, "harmonic_per_cm": {"r²SCAN+rVV10": 3362, "rev-vdW-DF2": 3257, "PBEsol": 3258}, "range_per_cm": [3356, 3362], "with_anharmonicity_per_cm": 3198, "harmonic_with_D_per_cm": 2456, "normal_intensity_km_per_mol": {"r²SCAN+rVV10": 120, "rev-vdW-DF2": 110, "PBEsol": 120}, "in_plane_intensity_km_per_mol": {"PBEsol": 540}, "bond_Å": {"r²SCAN+rVV10": 1.027, "rev-vdW-DF2": 1.037, "PBEsol": 1.039}, "force_constant_eV_per_Å2": 37.9, "hydrogen_bond": "2.17 Å from H to F"}, {"assignment": "bend of NH on three Ga", "at": "N91 N92 N93 N94 N95 N96", "modes": 12, "harmonic_per_cm": {"r²SCAN+rVV10": 982, "rev-vdW-DF2": 970, "PBEsol": 960}, "range_per_cm": [968, 1051], "harmonic_with_D_per_cm": 747, "normal_intensity_km_per_mol": {"r²SCAN+rVV10": 10, "rev-vdW-DF2": 8.6, "PBEsol": 8.4}, "in_plane_intensity_km_per_mol": {"PBEsol": 1600}}, {"assignment": "Ga–F stretch of F on Ga", "at": "F97 F98 F99 F100 F101 F102", "modes": 6, "harmonic_per_cm": {"r²SCAN+rVV10": 663, "rev-vdW-DF2": 631, "PBEsol": 635}, "range_per_cm": [631, 663], "harmonic_with_D_per_cm": 661, "normal_intensity_km_per_mol": {"r²SCAN+rVV10": 130, "rev-vdW-DF2": 110, "PBEsol": 110}, "in_plane_intensity_km_per_mol": {"PBEsol": 480}, "bond_Å": {"r²SCAN+rVV10": 1.778, "rev-vdW-DF2": 1.792, "PBEsol": 1.781}, "force_constant_eV_per_Å2": 20.5}, {"assignment": "antisymmetric Ga–N stretch of NH on three Ga", "at": "N91 N92 N93 N94 N95 N96", "coupling_percent": 5, "modes": 11, "harmonic_per_cm": {"r²SCAN+rVV10": 598, "rev-vdW-DF2": 580, "PBEsol": 575}, "range_per_cm": [564, 620], "harmonic_with_D_per_cm": 552, "normal_intensity_km_per_mol": {"r²SCAN+rVV10": 0.7, "rev-vdW-DF2": 3.4, "PBEsol": 1.8}, "in_plane_intensity_km_per_mol": {"PBEsol": 1100}, "bond_Å": {"r²SCAN+rVV10": 1.942, "rev-vdW-DF2": 1.947, "PBEsol": 1.942}, "force_constant_eV_per_Å2": 9.1}], "strongest_left_out_for_their_coupling": ["antisymmetric Ga–N stretch of NH on three Ga", "symmetric Ga–N stretch of NH on three Ga"], "agreement": "rev-vdW-DF2's wavenumbers lie a mean 3.0% below r²SCAN+rVV10's, and it agrees on the order of 1 of 1 pair of bands 20 to 200 cm⁻¹ apart. PBEsol's wavenumbers lie a mean 3.4% below r²SCAN+rVV10's, and it agrees on the order of 1 of 1 pair of bands 20 to 200 cm⁻¹ apart.", "positions_Å": "Ga85 -2.30 7.55 15.51; Ga86 -10.67 3.01 15.51; Ga87 0.50 9.07 15.51; Ga88 -7.88 4.52 15.50; Ga89 -13.46 1.49 15.50; Ga90 -5.08 6.04 15.50; N91 -3.22 9.26 15.50; N92 -11.60 4.71 15.50; N93 -0.43 10.77 15.50; N94 -8.80 6.23 15.50; N95 -14.39 3.20 15.50; N96 -6.01 7.74 15.50; F97 -1.92 6.87 17.11; F98 -10.30 2.32 17.11; F99 0.87 8.39 17.10; F100 -7.51 3.84 17.10; F101 -13.09 0.81 17.10; F102 -4.71 5.36 17.10; H103 -3.40 9.60 16.46; H104 -11.78 5.05 16.46; H105 -0.61 11.11 16.46; H106 -8.99 6.56 16.46; H107 -14.57 3.53 16.46; H108 -6.19 8.08 16.46"}, "run_times": ["r²SCAN+rVV10 relaxation in VASP, after a rough warm-up in PBEsol (120 atoms): 946 s on 32 vCPUs (AMD EPYC).", "r²SCAN+rVV10 force constants and dipole derivatives by finite differences in VASP, after a rough warm-up in PBEsol, 2 runs (120 atoms): 1,202 to 5,397 s each on 32 vCPUs (AMD EPYC).", "r²SCAN+rVV10 forces in two fields along the normal in VASP, after a rough warm-up in PBEsol (120 atoms): 712 s on 32 vCPUs (AMD EPYC).", "rev-vdW-DF2 relaxation in VASP, after a rough warm-up in PBEsol (120 atoms): 1,641 s on 16 vCPUs (AMD EPYC).", "rev-vdW-DF2 force constants and dipole derivatives by finite differences in VASP, after a rough warm-up in PBEsol, 2 runs (120 atoms): 2,363 to 3,556 s each on 16 vCPUs (AMD EPYC, Intel Xeon).", "rev-vdW-DF2 forces in two fields along the normal in VASP, after a rough warm-up in PBEsol (120 atoms): 711 s on 16 vCPUs (AMD EPYC).", "PBEsol relaxation in VASP, after a rough warm-up in PBEsol (120 atoms): 638 s on 16 vCPUs (AMD EPYC).", "PBEsol force constants and dipole derivatives by finite differences in VASP, after a rough warm-up in PBEsol, 2 runs (120 atoms): 821 to 2,280 s each on 16 vCPUs (AMD EPYC).", "PBEsol Born charges by perturbation theory in VASP, after a rough warm-up in PBEsol (120 atoms): 7,693 s on 16 vCPUs (Intel Xeon).", "PBEsol forces in two fields along the normal in VASP, after a rough warm-up in PBEsol (120 atoms): 920 s on 16 vCPUs (AMD EPYC)."]}